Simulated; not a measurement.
{"formula": "MnIn2I4", "space_group": "P2_1/m", "property": "relaxed structure and formation energy", "method": {"name": "r²SCAN+U+rVV10 (U = 1.7 eV on Mn)", "program": "our DFT code", "known_error": "On oxides and halides with a U in our tests, it missed measured formation enthalpies by 0.03 eV per atom and volumes by 2% on average. Its competing phases and elements may have used any of our builds. Put on one zero, their energies agreed within 0.13 meV per atom in nine of ten, but about one magnetic run in fifty ended in another state."}, "notes": ["A learned potential took the relaxation's first steps, and DFT finished it. No distortion of lower symmetry was looked for, except any that an order of spins or orbitals brings, so the crystal may be unstable against one.", "The values with spin–orbit coupling rest on a further run, with no atom moved and the spins started along c. All the others leave it out. In our tests on six compounds, our DFT code and VASP differed by 0.01 eV per atom on average in the coupling's effect on the formation energy.", "The hull is built from a list of measured and predicted phases of these elements, in the same method. Most of those were relaxed by a learned potential and then loosely by DFT, which in a few left the potential's cell as it was.", "The energies of the metals with a U, and of O₂, F₂ and Cl₂, each have a shift that is fitted to measured formation enthalpies.", "A label such as In1 counts that element's sites, in the structure's order.", "The formation energy is relative to Mn's fitted energy, fcc In and solid I₂.", "Our list of phases has no other structure of this formula, so none was compared.", "In our tests on five chlorides and bromides, the gap in r²SCAN with a U was up to 1.5 eV too narrow.", "With spin–orbit coupling a gap in r²SCAN+U+rVV10 is usually too narrow, so it needn't be nearer the real one than the gap without.", "r²SCAN+U+rVV10 can choose the wrong magnetic order, or give one to a crystal that really has none."], "structure": {"cell": {"a": 7.759, "b": 7.964, "c": 9.341, "beta": 107.54}, "sites": [["Mn", "2e", 0.2265, 0.25, 0.3042], ["In", "2e", 0.7668, 0.25, 0.9401], ["In", "2e", 0.7679, 0.25, 0.4419], ["I", "2e", 0.4179, 0.25, 0.5977], ["I", "2e", 0.4273, 0.25, 0.1138], ["I", "4f", 0.0143, 0.0077, 0.7617]], "relaxed_in": "r²SCAN+U+rVV10 (U = 1.7 eV on Mn)", "before_relaxation": {"source": "a calculated one from the Alexandria database", "space_group": "P2_1/m", "cell": {"a": 7.926, "b": 8.245, "c": 9.499, "beta": 107.65}, "sites": [["Mn", "2e", 0.2283, 0.25, 0.303], ["In", "2e", 0.7671, 0.25, 0.9405], ["In", "2e", 0.7691, 0.25, 0.4446], ["I", "2e", 0.4219, 0.25, 0.5882], ["I", "2e", 0.4314, 0.25, 0.1232], ["I", "4f", 0.0001, 0.0028, 0.7611]]}}, "values": {"formation_energy_eV_per_atom": -0.607, "energy_above_hull_meV_per_atom": 55, "band_gap_eV": 2.41, "gap_is_direct": true, "least_direct_gap_eV": 2.41, "density_g_per_cm3": 4.78, "volume_Å3_per_atom": 39.31, "magnetic_order": "antiferromagnetic", "kind_of_order_is_decided_in_this_method": true, "net_moment_μB_per_formula_unit": 0.0, "formation_energy_with_spin_orbit_eV_per_atom": -0.589, "band_gap_with_spin_orbit_eV": 2.31, "dimensions_of_bonding": 3, "is_polar": false, "nearest_neighbours_Å": {"Mn–I": 2.69, "In–I": 3.39}, "neighbours": {"Mn": "4 I (1 at 2.69, 1 at 2.70 and 2 at 2.72 Å) [MnI₄ tetrahedron, angles 98 to 115°]", "In1": "6 I (2 at 3.46, 3 at 3.48 and 1 at 3.51 Å) [InI₆ trigonal prism]", "In2": "6 I at 3.39 to 3.59 Å [InI₆ trigonal prism; 2 more I at 4.21 Å]", "I1": "1 Mn at 2.70 Å and 2 In at 3.45 and 3.51 Å", "I2": "1 Mn at 2.69 Å and 2 In at 3.39 and 3.48 Å", "I3": "1 Mn at 2.72 Å and 4 In at 3.46 to 3.59 Å"}, "lowest_mixture_of_other_formulas": [{"formula": "InI", "space_group": "Cmcm", "share_of_atoms": 0.571, "formation_energy_eV_per_atom": -0.522, "structure_is_from": "the Materials Project"}, {"formula": "MnI2", "space_group": "P-3m1", "share_of_atoms": 0.429, "formation_energy_eV_per_atom": -0.848, "structure_is_from": "the Materials Project"}], "energy_above_that_mixture_meV_per_atom": 55}, "notes_on_the_results": {"notes": ["Through its 4 I, Mn shares edges with 3 In, and corners with 6 In. Through its 6 I, In1 shares faces with 2 In, edges with 1 Mn and 2 In, and corners with 4 Mn and 4 In (In–I–In 175 to 176°). Through its 6 I, In2 shares faces with 2 In, edges with 2 Mn and 2 In, and corners with 2 Mn and 4 In (In–I–In 175 to 176°).", "Occupations of the d shells' natural orbitals, out of 1 for each spin, with U = 1.7 eV on Mn: Mn, majority 1.00 × 3, 0.99 × 2 and minority 0.09, 0.08 × 2, 0.03 × 2.", "The band gap is direct, at the zone-boundary point k = (0.5, 0, 0). Here k is in the reciprocal axes of the conventional cell."]}, "run_times": {"relaxation_and_ground_state": ["The learned potential PET-OMat, first guess at the structure, which DFT may not use (14 atoms): 10 s on 4 vCPUs (Intel Xeon).", "Our DFT code, r²SCAN+U+rVV10 single point, 8 runs (spin-polarised): from 7 s to 19 s (both of those: 28 atoms, 9 k-points, light settings) on 16 vCPUs (Intel Xeon), summing to 1.8 min.", "Our DFT code, r²SCAN+U+rVV10 single point, 5 runs (14 atoms, spin-polarised, light settings): from 24 s (18 k-points) to 53 s (16 k-points) on 4 vCPUs (Intel Xeon), summing to 3.3 min.", "Our DFT code, r²SCAN+U+rVV10 relaxation, 3 runs (14 atoms, spin-polarised): from 30 s to 45 s (both of those: 72 k-points, 2 steps) on 16 vCPUs (Intel Xeon), summing to 2.0 min.", "Our DFT code, r²SCAN+U+rVV10 single point with band energies, 3 runs (14 atoms, spin-polarised): from 27 s (18 k-points, bands at 11 k-points) to 98 s (72 k-points, bands at 56 k-points) on 16 vCPUs (Intel Xeon), summing to 3.2 min.", "Our DFT code, r²SCAN+U+rVV10+SOC single point with band energies, 2 runs (14 atoms, 18 k-points): 50 s (bands at 11 k-points) and 54 s (with a search for the band edges over many further k-points) on 16 vCPUs (Intel Xeon).", "Together these used 2.6 vCPU-hours."]}}